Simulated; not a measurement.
{"formula": "Fe(PO4)F", "space_group": "C2/c", "property": "lattice thermal conductivity", "of": {"temperature_K": 300}, "method": {"name": "the phonons' Boltzmann equation with three-phonon, four-phonon and isotope scattering but none by electrons or spins, and wave-like tunnelling between branches, on forces from r²SCAN+U", "program": "The DFT code, phono3py 4.13 and FourPhonon 1.3, with our own scripts for the force constants", "known_error": "In our test on six metals, against the lattice's part in published calculations that have the electrons' scattering, three came within 15% and three were about 2 to 4 times too high, and four carbides and nitrides that we checked for their high values were 4 to 9 times too high."}, "notes": ["The crystal is taken as perfectly ordered, and any mixing of its elements on one kind of site, as in a solid solution, would usually lower the conductivity, and greatly if their masses differ widely.", "The conductivity is a mean over directions, for the perfect lattice as it is at 0 K, whether or not that survives to this temperature.", "The force constants were fitted to the forces in 50 randomly displaced supercells, without the long-range forces of Born charges, which need a gap.", "The strongest bonds set the cubic forces' share, which says little of a loosely held atom.", "The carriers' medians are weighted by the heat that each mode carries, and that of the free path needn't be the product of the other two. These medians follow whichever modes still carry the heat, so more scattering can raise them.", "The carriers' speed along a direction is only its part that way, and the figures that name no direction are of the mean.", "Branches are counted from the lowest at each wavevector.", "The phonons' mesh has 490 wavevectors, and a listed mode's share of the heat is that of all its equivalent wavevectors together. The modes nearest Γ also stand for the longer waves that the mesh misses, so their shares, and those of the lowest frequencies, depend on the mesh. The four-phonon rates are sampled at random, so the lifetime and share of a mode that is scattered mostly that way can be far off.", "Tunnelling between branches is in the conductivity, and is left out of the shares of the heat and of the medians.", "An element's sites are numbered in the order in which the structure lists them.", "The heat capacity and the diffusivity too are the vibrations' alone.", "The supercells' electrons are smeared by 0.2 eV, which weakens any anomaly that comes from the Fermi surface.", "Wavevectors q are in the reciprocal axes of the conventional cell.", "The remaining notes are on the crystal's structure and ground state.", "r²SCAN+U can choose the wrong magnetic order, or give one to a crystal that really has none."], "caution": "Some of these results are doubtful; see the notes after them.", "structure": {"cell": {"a": 7.258, "b": 7.396, "c": 7.199, "beta": 118.28}, "sites": [["Fe", "4c", 0.25, 0.25, 0], ["P", "4e", 0, 0.1111, 0.25], ["O", "8f", 0.0935, 0.2473, 0.1555], ["O", "8f", 0.1721, 0.0018, 0.9214], ["F", "4e", 0, 0.6687, 0.25]], "relaxed_in": "r²SCAN+U (U = 2.5 eV on Fe)", "starting_structure": "a calculated one from the Alexandria database"}, "values": {"conductivity_W_per_m_K": 4.0, "conductivity_by_axis_W_per_m_K": {"a": 5.3, "b": 1.9, "c": 4.7}, "isotopically_pure_conductivity_W_per_m_K": 4.0, "conductivity_in_100_nm_grains_W_per_m_K": 3.3, "conductivity_by_axis_within_one_100_nm_grain_W_per_m_K": {"a": 4.2, "b": 1.7, "c": 3.8}, "frequency_below_which_heat_is_carried_in_100_nm_grains_cm-1": {"50%": 82, "90%": 281}, "percent_of_heat_by_the_lowest_three_branches_in_100_nm_grains": 63, "lattice_thermal_diffusivity_mm2_per_s": 1.6, "isochoric_heat_capacity_MJ_per_m3_K": 2.44, "heat_carriers": {"median_free_path_nm": 13, "median_speed_km_per_s": 3.0, "median_lifetime_ps": 4.0, "percent_of_heat_capacity_that_carries_half_the_heat": 1.5}, "heat_carriers_along_the_best_direction": {"median_speed_km_per_s": 2.6, "median_lifetime_ps": 4.6, "percent_of_heat_capacity_that_carries_half_the_heat": 0.74}, "heat_carriers_along_the_worst_direction": {"median_speed_km_per_s": 1.7, "median_lifetime_ps": 2.9, "percent_of_heat_capacity_that_carries_half_the_heat": 1.5}, "frequency_below_which_heat_is_carried_cm-1": {"50%": 69, "90%": 221}, "percent_of_heat_by_frequency_cm-1": {"0 to 50": 29, "50 to 100": 39, "100 to 150": 14, "150 to 200": 6, "200 to 250": 3, "250 to 300": 2, "300 to 350": 3, "over 350": 4}, "percent_of_heat_by_branch": {"1": 18, "2": 30, "3": 21, "4": 5, "5": 4, "6": 2, "7 to 42": 19}, "modes_that_carry_the_most_heat": [{"branch": 3, "at": "q = (0, 0, 1/7)", "equivalent_wavevectors": 2, "frequency_cm-1": 48, "speed_km_per_s": 6.2, "lifetime_ps": 17, "percent_of_heat": 2.9}, {"branch": 3, "at": "q = (1/7, 0, 0)", "equivalent_wavevectors": 2, "frequency_cm-1": 49, "speed_km_per_s": 6.5, "lifetime_ps": 15, "percent_of_heat": 2.8}, {"branch": 2, "at": "q = (0, 0, 1/7)", "equivalent_wavevectors": 2, "frequency_cm-1": 34, "speed_km_per_s": 5.2, "lifetime_ps": 18, "percent_of_heat": 2.1}, {"branch": 2, "at": "q = (1/7, 0, 0)", "equivalent_wavevectors": 2, "frequency_cm-1": 30, "speed_km_per_s": 5.2, "lifetime_ps": 18, "percent_of_heat": 2.1}, {"branch": 2, "at": "q = (1/7, 0, −1/7)", "equivalent_wavevectors": 2, "frequency_cm-1": 25, "speed_km_per_s": 3.2, "lifetime_ps": 46, "percent_of_heat": 2.1}, {"branch": 3, "at": "q = (0, 1/5, 1/7)", "equivalent_wavevectors": 4, "frequency_cm-1": 52, "speed_km_per_s": 5.2, "lifetime_ps": 6.7, "percent_of_heat": 1.7}, {"branch": 3, "at": "q = (1/7, 0, −1/7)", "equivalent_wavevectors": 2, "frequency_cm-1": 55, "speed_km_per_s": 6.9, "lifetime_ps": 7.5, "percent_of_heat": 1.6}, {"branch": 3, "at": "q = (1/7, 1/5, 0)", "equivalent_wavevectors": 4, "frequency_cm-1": 57, "speed_km_per_s": 5.3, "lifetime_ps": 6.3, "percent_of_heat": 1.6}], "heat_capacity_weighted_anharmonic_linewidth_percent_of_frequency": 2.7, "cubic_forces_at_classical_thermal_displacements_percent_of_harmonic": 19, "four_phonon_percent_of_heat_carrying_phonons_scattering": 16, "tunnelling_percent_of_conductivity": 9}, "ground_state": {"method": "r²SCAN+U", "program": "dft", "energy_above_hull_meV_per_atom": 144, "magnetic_order": "antiferromagnetic"}, "notes_on_the_results": {"notes": ["The forces are those of the antiferromagnetic state that was calculated, at 0 K. Its spins or orbitals then have less symmetry than the crystal, so the fit averages the force constants over their domains, and misses the harmonic forces by 4.9%. Heat that the spins carry is left out, and so is their scattering of phonons. That scattering would lower the lattice's part, above all where the spins are disordered.", "In r²SCAN+U the crystal has no gap, or one of under 0.1 eV. Heat that electrons carry, which is most of a good metal's, is left out, and so is their scattering of phonons. In our test, InAs, InSb and black phosphorus, whose calculated gaps are under 0.1 eV, came within 13% of their measured conductivities. Cu, TiC and θ-TaN came within 15% of the lattice's part in published calculations that have that scattering, but W was 4 times as high. Al was about 2 to 3.5 times as high as published even without it. TiN, HfN, TaC and NbC, which were checked for their high values, were 4 to 9 times as high as published lattice parts.", "The conductivity would be 20% higher without four-phonon scattering, and 1% lower in the relaxation-time approximation.", "Our own correction for the longest sound waves, which phono3py's mesh samples poorly, gives 11% of the conductivity.", "The grains' walls are taken to scatter every phonon. The conductivity in grains includes 0.38 W/(m K) of tunnelling, which was calculated again with the walls' scattering added to the modes' widths. The values by axis within one grain include tunnelling.", "Tunnelling isn't calculated again for the mean values without four-phonon scattering and with one isotope of each element, but is held at 0.37 W/(m K).", "By the fitted force constants, the lowest optical mode at Γ is 101 cm⁻¹, with 57% of its kinetic energy on O (31% on O1 and 25% on O2), 30% on F and 13% on P; and the lowest mode of the waves that double the cell, at q = (1/2, 1/2, 1/2), is 56 cm⁻¹, with 42% of its kinetic energy on Fe, 39% on O (21% on O2 and 17% on O1) and 11% on F. A mode can be low because its atoms are heavy, so these shares needn't show which atom is held most loosely.", "A separate calculation of its harmonic spectrum, by frozen waves, found no imaginary mode at its own wavevectors.", "The remaining notes are on the crystal's structure and ground state.", "In its magnetic order, a distortion shifts atoms by up to 0.03 Å, which is averaged out in the structure that is given.", "The crystal comes out as a metal with its U, which suits insulators: a U favours moments, and an order of charges or orbitals that would open a gap can be missed."]}, "run_times": {"this_property": ["Drawing of randomly displaced supercells: 3 s on 4 vCPUs (AMD EPYC).", "r²SCAN+U single point, 54 runs (spin-polarised): from 74 s (84 atoms, 24 k-points) to 9.5 min (140 atoms, 40 k-points) on 16 vCPUs, summing to 3.2 h.", "phono3py and FourPhonon, phonon Boltzmann transport with three-phonon scattering and randomly sampled four-phonon processes, after a fit of force constants to given forces (14 atoms, 490 three-phonon q-points): 5.8 min on 16 vCPUs (AMD EPYC).", "Together these used 53 vCPU-hours."]}}